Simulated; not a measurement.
{"subject": "A step of wet etching: the Si–Si bond of SiH(GeH₃)₂–SiH₃, attacked in water by H₂O₂, as an oxidant, with 3 further water molecules", "context": "The cluster is a free molecule that stands for one site of SiGe, with no lattice to hold it. The etchant is met in peroxide baths. Clusters and etchants are crossed systematically, so this needn't be a workable etch, and one step's rate isn't a film's etch rate.", "cluster_smiles": "[GeH3][SiH:1]([GeH3])[SiH3:2]", "etchant_smiles": "[OH:3][OH:4]", "numbered_atoms": "1 is the centre, 2 leaves it, and 3 or an atom like it attacks, and parts from 4. Protons on N, O, S and halogens are free to move, so the names are of the starting forms.", "total_charge": 0, "method": {"search": "A learned potential (OrbMol-v2), with a correction for the solvent that we fitted to DFT, searched at random for the complexes, intermediates and saddles, with protons passing directly or by way of the other molecules. It kept only paths on which the named etchant breaks the named bond, though a water may bind the centre too, and which leave the cluster's other bonds whole. So an attack by another of the molecules, on another bond or on a capping group may be faster. Most of that search ran on a quicker network that we taught to copy the potential, which then refined the lowest. All structures are closed shells, so no path by way of radicals, or of the solid's own electrons and holes, was searched.", "structures_and_vibrations": "B3LYP-D4 in PySCF, in a C-PCM continuum of water with SMD's radii (but at least 2 Å for metals), then converged the lowest candidates, followed each saddle downhill to both its ends by relaxations in short steps, and gave the vibrations, by differences of its forces. Its basis is def2-SVP on H to F, and def2-TZVP on heavier atoms without the main groups' f functions, with diffuse functions on N, chalcogens and halogens. Every structure, vibration and energy here is from DFT or beyond. ", "energies": "Final energies are single points by PySCF, in the def2-TZVPD basis with density fitting, in SMD's continuum of water at 25 °C, with SMD18's radii for Br and I and at least 2 Å for each metal. Elements past Kr have def2's scalar-relativistic core potentials, and there is no other relativity, no spin–orbit coupling and no counterpoise correction. The second continuum is C-PCM, with 1.2 times the van der Waals radii (1.32 Å for H, and at least 2.4 Å for metals) and no surface tensions. The values in a vacuum are on the same structures. There most ions with two or more negative charges don't bind their last electrons, which only the basis holds in. CCSD(T) is a composite estimate of its basis limit in a vacuum, with ωB97M-V's solvation energy added: Hartree–Fock in quadruple zeta, MP2's correlation extrapolated from triple and quadruple zeta (both by PySCF), and Psi4's DLPNO-CCSD(T) less its local MP2 in triple zeta, with its normal cut-offs, but for a tight one on pairs and looser ones on triples. The bases are jun-cc-pV(n+d)Z for H, B to F and Al to Cl, cc-pwCVnZ for the d block, and aug-cc-pwCVnZ less its highest diffuse shell for the heavier p block, with core potentials from Cu on. The d block's outer cores and the heavier p block's d shells are correlated, and other cores are frozen. On 14 small reactions of ours, the local approximation was 0.014 eV (0.6% of their mean size) from canonical CCSD(T) on average, and at most 0.04 eV (3%), and bound every complex a little too weakly.", "charges_and_bond_orders": "Charges, Wiberg's bond orders (both in intrinsic atomic orbitals) and frontier levels are ωB97M-V's in SMD. Atoms are numbered by their lines in that point's own structure, and angles are in degrees.", "free_energies": "A free energy adds to each method's energy the zero-point and thermal terms of a rigid rotor and harmonic oscillator, with Grimme's free-rotor entropy for soft modes, at 1 mol/L. Each state is the lowest arrangement that was found for it, with no symmetry number or entropy of conformers, so values are for one bond. Changes of conformer and of hydrogen bonds, the moves of protons away from an intermediate's centre or within the reactants' and products' complexes, and a metal's uptake of water are all taken to be fast.", "barriers_and_rates": "The barrier is the largest rise in free energy along the path, from the separate reactants, their complex, or any intermediate that is reached before that rise's top. B3LYP-D4, with estimated thermal terms, judges which minima off the path are so reached. But where such a minimum seemed deep enough to raise the barrier, and its way in lay within about 30 kJ/mol of that top, ωB97M-V at 25 °C settles it for all methods. Every method's barrier is along the path that is lowest by ωB97M-V, which needn't be its own lowest. Rates are Eyring's, with no tunnelling or recrossing. The continuum is that of pure water at 25 °C at every temperature, which is a rough stand-in for a hot or concentrated bath, and its own entropy is counted in the energy. Bringing molecules together costs a gas's entropy here, so a barrier from the separate reactants probably grows too fast with temperature, by roughly 15 kJ/mol in 100 K, and these rates give no reliable activation energy."}, "known_errors": "These calculations missed their check against measurements, in every method. On 31 measured rates of molecules in water, ωB97M-V's barriers are 13 kJ/mol (17%) off on average, which is over a hundredfold in rate. It orders 49 of 53 clearly different pairs of molecules' rates rightly, but its differences are about as far off as the measured ones are large. Against 19 etch rates of Si, Ge and their compounds, each taken as one site's barrier, it's 27 kJ/mol (30%) off, and orders only 16 of 21 clear pairs rightly, so it doesn't predict selectivities. Its 22 activation energies are 30 kJ/mol (51%) too low on average. No molecule tested an oxidation, fluoride's attack on Si, or any bond of Si or Ge but Si–O, and nothing tested HfO₂, ZrO₂, a low-k film or any III–V compound but AlN. For Si–Si and Si–H bonds, ωB97M-V's barriers are 4 kJ/mol (5%) off on average against five etch rates of silicon, in baths with no oxidant. In our oxidations by peroxides, ωB97M-V is on average 14 kJ/mol (about 12% of the barrier) above CCSD(T) at 100 highest saddles whose O–O is over 1.7 Å, by up to 49, but on average level with it at 292 shorter ones. So a barrier with a long O–O is probably too high, and its choice between two mechanisms with unlike O–O lengths is unreliable. The products' complex is the lowest oxidised form that was found, which may lie further steps beyond the last saddle. In our own tests, three new searches in place of the one, with an earlier and less thorough way of following them up, moved 102 barriers by 4 kJ/mol (6%) on average, 13 of them by over 10, and by at most 26. Converging and vibrating the structures again in a triple-zeta basis on every atom moved 21 smaller cases' barriers by 1.2 kJ/mol (1.4%) on average, and by at most 4. The forces leave out the grid's response. Adding it, on a finer grid, moved 34 structures' free energies by 0.3 kJ/mol on average (0.4% of a typical barrier), and by at most 3.", "separate_reactants": {"about": "The zero of every level is the cluster alone at 1 mol/L, and the etchant together with its waters at 1 mol/L, each in the continuum.", "cluster": {"centre": "Si2", "centre's_charge": 0.09, "centre's_neighbours": [{"atoms": "Si2–Si1", "group": "SiH₃, which leaves", "length_ang": 2.343, "bond_order": 1.0, "charge": 0.41}, {"atoms": "Si2–Ge3", "group": "GeH₃", "length_ang": 2.392, "bond_order": 0.99, "charge": 0.25, "angle_from_the_leaving_atom": 110}, {"atoms": "Si2–Ge4", "group": "GeH₃", "length_ang": 2.392, "bond_order": 0.99, "charge": 0.25, "angle_from_the_leaving_atom": 110}, {"atoms": "Si2–H8", "group": "H", "length_ang": 1.49, "bond_order": 0.96, "charge": -0.1, "angle_from_the_leaving_atom": 109}], "highest_filled_eV": -9.526, "lowest_empty_eV": 1.182}, "etchant_with_its_waters": {"molecules": "H₂O₂ + 3 H₂O", "highest_filled_eV": -10.452}}, "mechanism": "oxidation in one step", "lowest_path_found": [{"point": "the reactants' complex", "molecules": "Ge₂Si₂H₁₀ + H₂O₂ + 3 H₂O", "free_energy_at_25_C_kJ_per_mol": {"ωB97M-V": 29.4, "PBE0-D3(BJ)": 27.8, "r²SCAN-D4": 29.7, "LC-ωPBE-D3(BJ)": 27.8, "ωB97M-V in C-PCM": 47.0}, "energy_without_thermal_terms_by_ωB97M-V_kJ_per_mol": -23.9, "centre": "Si2", "centre's_charge": 0.08, "centre's_neighbours": [{"atoms": "Si2–Si4", "group": "SiH₃, which leaves", "length_ang": 2.343, "bond_order": 1.0, "charge": 0.42}, {"atoms": "Si2–Ge1", "group": "GeH₃", "length_ang": 2.392, "bond_order": 0.99, "charge": 0.24, "angle_from_the_leaving_atom": 110}, {"atoms": "Si2–Ge3", "group": "GeH₃", "length_ang": 2.393, "bond_order": 0.99, "charge": 0.24, "angle_from_the_leaving_atom": 110}, {"atoms": "Si2–H13", "group": "H", "length_ang": 1.487, "bond_order": 0.96, "charge": -0.1, "angle_from_the_leaving_atom": 109}]}, {"point": "saddle 1", "what": "Between the two ends of its descents, Si2–O5 forms, Si4–O5 forms, Si2–Si4 breaks, O5–O6 breaks, H23 moves from O7 to O9, H24 moves from O5 to O8, H25 moves from O8 to O7 and H26 moves from O9 to O6.", "unstable_mode_per_cm": "490i", "that_mode_mostly_changes": ["O5–O6", "Si2–O5", "O6–H26"], "free_energy_at_25_C_kJ_per_mol": {"ωB97M-V": 133.8, "PBE0-D3(BJ)": 119.8, "r²SCAN-D4": 88.8, "LC-ωPBE-D3(BJ)": 153.2, "ωB97M-V in C-PCM": 145.3}, "energy_without_thermal_terms_by_ωB97M-V_kJ_per_mol": 74.8, "centre": "Si2", "centre's_charge": 0.08, "centre's_neighbours": [{"atoms": "Si2–Si4", "group": "SiH₃(O), which leaves", "length_ang": 2.449, "bond_order": 0.74, "charge": 0.64}, {"atoms": "Si2–Ge1", "group": "GeH₃", "length_ang": 2.391, "bond_order": 0.98, "charge": 0.23, "angle_from_the_leaving_atom": 125}, {"atoms": "Si2–Ge3", "group": "GeH₃", "length_ang": 2.395, "bond_order": 0.99, "charge": 0.22, "angle_from_the_leaving_atom": 106}, {"atoms": "Si2–O5", "group": "O(O)(Si)", "length_ang": 2.568, "bond_order": 0.15, "charge": -0.57, "hydrogen_bonds_accepted": 1, "angle_from_the_leaving_atom": 43}, {"atoms": "Si2–H13", "group": "H", "length_ang": 1.496, "bond_order": 0.94, "charge": -0.11, "angle_from_the_leaving_atom": 104}], "other_changing_bonds": [{"atoms": "Si4–O5", "length_ang": 1.828, "bond_order": 0.43}, {"atoms": "O5–O6", "length_ang": 1.618, "bond_order": 0.8}, {"atoms": "O6–H26", "length_ang": 1.434, "bond_order": 0.24}, {"atoms": "O7–H23", "length_ang": 1.448, "bond_order": 0.24}, {"atoms": "O9–H23", "length_ang": 1.059, "bond_order": 0.59}, {"atoms": "O9–H26", "length_ang": 1.063, "bond_order": 0.59}]}, {"point": "the products' complex", "molecules": "Ge₂Si₂H₁₀O + 4 H₂O", "free_energy_at_25_C_kJ_per_mol": {"ωB97M-V": -456.2, "PBE0-D3(BJ)": -431.5, "r²SCAN-D4": -443.9, "LC-ωPBE-D3(BJ)": -445.9, "ωB97M-V in C-PCM": -445.0}, "energy_without_thermal_terms_by_ωB97M-V_kJ_per_mol": -517.6, "centre": "Si2", "centre's_charge": 0.73, "centre's_neighbours": [{"atoms": "Si2–Si4", "group": "SiH₃(O), which leaves", "length_ang": 3.101, "bond_order": 0, "charge": 1.01}, {"atoms": "Si2–Ge1", "group": "GeH₃", "length_ang": 2.39, "bond_order": 0.97, "charge": 0.22}, {"atoms": "Si2–Ge3", "group": "GeH₃", "length_ang": 2.398, "bond_order": 0.95, "charge": 0.2}, {"atoms": "Si2–O6", "group": "O(Si)", "length_ang": 1.673, "bond_order": 0.7, "charge": -1.0, "hydrogen_bonds_accepted": 1}, {"atoms": "Si2–H13", "group": "H", "length_ang": 1.49, "bond_order": 0.91, "charge": -0.14}]}], "barrier": {"at_25_C_kJ_per_mol": {"ωB97M-V": 133.8, "PBE0-D3(BJ)": 119.8, "r²SCAN-D4": 88.8, "LC-ωPBE-D3(BJ)": 153.2, "ωB97M-V in C-PCM": 145.3}, "range_over_the_methods_kJ_per_mol": 64.4, "that_range_as_percent_of_ωB97M-V's_barrier": 48, "by_ωB97M-V_it_runs": "from the separate reactants to saddle 1", "its_parts_by_ωB97M-V_kJ_per_mol": {"energy_in_a_vacuum": 60.4, "the_continuum": 14.4, "zero_point_energy": 0.4, "thermal_enthalpy": -4.0, "minus_T_times_entropy": 62.6}, "the_same_rise_by_the_structures'_B3LYP-D4_kJ_per_mol": 132.7}, "rates": [{"celsius": 25, "barrier_by_ωB97M-V_kJ_per_mol": 133.8, "log10_of_the_rate_per_second_with_1_mol_per_L_of_etchant": {"ωB97M-V": -10.7, "PBE0-D3(BJ)": -8.2, "r²SCAN-D4": -2.8, "LC-ωPBE-D3(BJ)": -14.0, "ωB97M-V in C-PCM": -12.7}, "log10_of_the_dilute_rate_constant_from_the_separate_reactants_by_ωB97M-V_L_per_mol_s": -10.7}, {"celsius": 80, "barrier_by_ωB97M-V_kJ_per_mol": 145.6, "log10_of_the_rate_per_second_with_1_mol_per_L_of_etchant": {"ωB97M-V": -8.7, "PBE0-D3(BJ)": -6.6, "r²SCAN-D4": -2.0, "LC-ωPBE-D3(BJ)": -11.5, "ωB97M-V in C-PCM": -10.4}}], "another_path": {"mechanism": "oxidation in several steps", "points": ["the reactants' complex", {"point": "saddle 2", "what": "Between the two ends of its descents, Si4–O5 forms, H23 moves from O9 to O7 and H26 moves from O5 to O9.", "unstable_mode_per_cm": "118i", "that_mode_mostly_changes": ["O9–H23", "O5–H26", "O7–H23"], "free_energy_at_25_C_kJ_per_mol": {"ωB97M-V": 106.7, "PBE0-D3(BJ)": 98.1, "r²SCAN-D4": 87.7, "LC-ωPBE-D3(BJ)": 106.3, "ωB97M-V in C-PCM": 115.6}, "energy_without_thermal_terms_by_ωB97M-V_kJ_per_mol": 53.8, "centre": "Si2", "centre's_charge": 0.07, "centre's_neighbours": [{"atoms": "Si2–Si4", "group": "SiH₃(O), which leaves", "length_ang": 2.351, "bond_order": 0.96, "charge": 0.48}, {"atoms": "Si2–Ge1", "group": "GeH₃", "length_ang": 2.391, "bond_order": 0.99, "charge": 0.24, "angle_from_the_leaving_atom": 110}, {"atoms": "Si2–Ge3", "group": "GeH₃", "length_ang": 2.392, "bond_order": 0.99, "charge": 0.24, "angle_from_the_leaving_atom": 109}, {"atoms": "Si2–H13", "group": "H", "length_ang": 1.489, "bond_order": 0.95, "charge": -0.11, "angle_from_the_leaving_atom": 115}], "other_changing_bonds": [{"atoms": "Si4–O5", "length_ang": 2.193, "bond_order": 0.21}, {"atoms": "O5–H26", "length_ang": 1.546, "bond_order": 0.19}, {"atoms": "O7–H23", "length_ang": 1.101, "bond_order": 0.54}, {"atoms": "O9–H23", "length_ang": 1.359, "bond_order": 0.3}, {"atoms": "O9–H26", "length_ang": 1.029, "bond_order": 0.66}]}, {"point": "intermediate 1", "what": "an intermediate with the bond whole", "molecules": "Ge₂Si₂H₁₁O₂⁻ + H₃O⁺ + 2 H₂O", "free_energy_at_25_C_kJ_per_mol": {"ωB97M-V": 105.2, "PBE0-D3(BJ)": 97.5, "r²SCAN-D4": 87.0, "LC-ωPBE-D3(BJ)": 106.3, "ωB97M-V in C-PCM": 114.4}, "energy_without_thermal_terms_by_ωB97M-V_kJ_per_mol": 50.4, "centre": "Si2", "centre's_charge": 0.06, "centre's_neighbours": [{"atoms": "Si2–Si4", "group": "SiH₃(O), which leaves", "length_ang": 2.359, "bond_order": 0.94, "charge": 0.51}, {"atoms": "Si2–Ge1", "group": "GeH₃", "length_ang": 2.391, "bond_order": 0.99, "charge": 0.24, "angle_from_the_leaving_atom": 110}, {"atoms": "Si2–Ge3", "group": "GeH₃", "length_ang": 2.393, "bond_order": 0.99, "charge": 0.23, "angle_from_the_leaving_atom": 108}, {"atoms": "Si2–H13", "group": "H", "length_ang": 1.49, "bond_order": 0.95, "charge": -0.12, "angle_from_the_leaving_atom": 117}]}, {"point": "saddle 3", "what": "Between the two ends of its descents, Si2–O5 forms, Si2–Si4 breaks, O5–O6 breaks and H23 moves from O7 to O6.", "unstable_mode_per_cm": "507i", "that_mode_mostly_changes": ["O5–O6", "Si2–O5", "O6–H23"], "free_energy_at_25_C_kJ_per_mol": {"ωB97M-V": 134.3, "PBE0-D3(BJ)": 120.2, "r²SCAN-D4": 89.2, "LC-ωPBE-D3(BJ)": 154.0, "ωB97M-V in C-PCM": 147.5}, "energy_without_thermal_terms_by_ωB97M-V_kJ_per_mol": 74.8, "centre": "Si2", "centre's_charge": 0.07, "centre's_neighbours": [{"atoms": "Si2–Si4", "group": "SiH₃(O), which leaves", "length_ang": 2.454, "bond_order": 0.73, "charge": 0.65}, {"atoms": "Si2–Ge1", "group": "GeH₃", "length_ang": 2.395, "bond_order": 0.99, "charge": 0.23, "angle_from_the_leaving_atom": 107}, {"atoms": "Si2–Ge3", "group": "GeH₃", "length_ang": 2.392, "bond_order": 0.98, "charge": 0.22, "angle_from_the_leaving_atom": 125}, {"atoms": "Si2–O5", "group": "O(O)(Si)", "length_ang": 2.575, "bond_order": 0.15, "charge": -0.57, "hydrogen_bonds_accepted": 1, "angle_from_the_leaving_atom": 42}, {"atoms": "Si2–H13", "group": "H", "length_ang": 1.497, "bond_order": 0.94, "charge": -0.11, "angle_from_the_leaving_atom": 103}], "other_changing_bonds": [{"atoms": "Si4–O5", "length_ang": 1.82, "bond_order": 0.44}, {"atoms": "O5–O6", "length_ang": 1.618, "bond_order": 0.8}, {"atoms": "O6–H23", "length_ang": 1.42, "bond_order": 0.24}, {"atoms": "O7–H23", "length_ang": 1.068, "bond_order": 0.58}]}, "the products' complex"], "barrier_at_25_C_kJ_per_mol": {"ωB97M-V": 134.3, "PBE0-D3(BJ)": 120.2, "r²SCAN-D4": 89.2, "LC-ωPBE-D3(BJ)": 154.0, "ωB97M-V in C-PCM": 147.5}}, "net_reaction": {"about": "That bond's reaction with the neutral reagent, between separate molecules in the continuum with no explicit water, each at 1 mol/L but for water, which is pure. The path's own products may differ from these, as by taking up water. Against eight measured equilibria, ωB97M-V's net reactions are 28 kJ/mol (109%) too favourable for the four in which HF replaces a borate's OH, and 6 (47%) off on average for the rest.", "smiles": "OO + [SiH3][SiH]([GeH3])[GeH3] >> O + [SiH3]O[SiH]([GeH3])[GeH3]", "free_energy_at_25_C_kJ_per_mol": {"ωB97M-V": -481.2, "PBE0-D3(BJ)": -454.3, "r²SCAN-D4": -468.0, "LC-ωPBE-D3(BJ)": -470.2, "CCSD(T)": -489.6, "ωB97M-V in C-PCM": -483.1}, "energy_without_thermal_terms_by_ωB97M-V_kJ_per_mol": -496.5}, "other_saddles_or_held_points": {"about": "These are the structures' own B3LYP-D4 energies, with no thermal terms, above the reactants' complex. None is on the paths above.", "list": [{"between": ["the reactants' complex", "an adduct"], "is_a_saddle": true, "energy_kJ_per_mol": 80.0, "changing_bonds_ang": ["Si–O 1.97", "O–H 1.02", "O–H 1.25", "O–H 1.18"]}, {"between": ["the products' complex", "an adduct"], "is_a_saddle": true, "energy_kJ_per_mol": 100.5, "changing_bonds_ang": ["Si–Si 2.43", "Si–O 1.80", "Si–O 2.55", "O–O 1.65", "O–H 1.47", "O–H 1.05"]}]}, "starts_in_the_search": 8048, "series": ["SiH–SiH₃, with SiH₃ or GeH₃ on the centre, in which what changes is the number of GeH₃ groups on the centre", "SiH(GeH₃)₂–SiH₃ with each etchant"], "structures_ang": {"the separate cluster": ["Si -1.937 -0.608 0.933", "Si -0.317 0.484 -0.358", "Ge 1.332 1.467 1.070", "Ge 0.727 -1.076 -1.842", "H -2.601 0.336 1.872", "H -1.293 -1.685 1.732", "H -2.983 -1.226 0.074", "H -0.971 1.559 -1.157", "H 0.694 2.475 2.049", "H 2.033 0.369 1.898", "H 2.407 2.207 0.246", "H 1.813 -0.384 -2.692", "H 1.397 -2.203 -1.029", "H -0.302 -1.716 -2.797"], "the reactants' complex": ["Ge -1.882 -1.925 0.112", "Si -0.877 -0.182 -1.181", "Ge 1.164 -0.985 -2.141", "Si -2.335 0.526 -2.872", "O 0.631 3.076 1.357", "O 0.684 2.815 2.776", "O 2.574 1.382 0.554", "O 1.612 -0.950 1.719", "O -0.495 0.393 2.930", "H -2.968 -1.364 1.055", "H -0.823 -2.647 0.971", "H -2.540 -2.970 -0.813", "H -0.571 0.964 -0.285", "H 1.894 -1.933 -1.166", "H 0.882 -1.765 -3.442", "H 2.116 0.184 -2.475", "H -3.618 1.024 -2.305", "H -2.637 -0.613 -3.779", "H -1.729 1.618 -3.680", "H 1.361 2.494 1.004", "H 0.190 1.952 2.858", "H 2.273 0.512 0.904", "H 2.610 1.269 -0.408", "H 2.221 -1.369 2.348", "H 1.372 -1.654 1.093", "H -1.293 0.309 2.386", "H 0.184 -0.161 2.479"], "saddle 1": ["Ge 1.205 1.881 0.682", "Si -0.104 0.394 2.019", "Ge -2.334 1.265 2.067", "Si -0.322 -2.012 1.621", "O 0.491 -1.274 0.159", "O 0.974 -2.251 -1.037", "O 0.250 0.762 -3.341", "O -1.447 -0.260 -1.559", "O 2.171 -0.479 -2.323", "H 2.585 1.272 0.334", "H 1.473 3.244 1.369", "H 0.497 2.183 -0.657", "H 0.421 0.478 3.418", "H -3.310 0.326 2.812", "H -2.420 2.653 2.744", "H -2.872 1.432 0.626", "H -0.964 -2.094 3.022", "H 0.771 -3.009 1.861", "H -1.468 -2.608 0.866", "H -2.010 0.357 -1.067", "H 1.627 -2.797 -0.562", "H 0.338 1.722 -3.226", "H 1.400 0.092 -2.771", "H -0.791 -0.593 -0.899", "H -0.470 0.479 -2.707", "H 1.698 -1.261 -1.781", "H 2.612 0.096 -1.671"], "the products' complex": ["Ge 2.805 -0.111 1.636", "Si 1.177 -1.533 0.616", "Ge -0.775 -1.810 1.980", "Si 0.009 -1.406 -2.254", "O -1.527 2.180 -2.270", "O 0.750 -0.882 -0.865", "O 0.899 2.023 -0.937", "O -2.634 0.890 -0.101", "O -0.622 2.041 1.375", "H 2.161 1.183 2.169", "H 3.916 0.267 0.634", "H 3.447 -0.857 2.824", "H 1.776 -2.872 0.356", "H -0.608 -3.028 2.914", "H -1.039 -0.570 2.856", "H -2.017 -2.046 1.093", "H 0.532 -2.746 -2.614", "H -1.456 -1.486 -2.043", "H 0.317 -0.426 -3.318", "H -1.587 1.654 -3.081", "H 1.039 1.058 -0.950", "H 0.100 2.146 -1.503", "H 0.018 2.077 0.622", "H -2.002 1.652 -1.581", "H -2.528 -0.073 -0.096", "H -0.212 1.447 2.022", "H -1.939 1.228 0.517"], "saddle 2": ["Ge -3.071 1.358 1.428", "Si -0.945 0.405 0.893", "Ge 0.376 0.384 2.887", "Si -1.240 -1.804 0.142", "O 0.429 -1.287 -1.184", "O 0.862 -2.459 -1.929", "O 2.272 1.735 -1.840", "O 0.266 0.664 -2.927", "O 2.629 -0.219 -0.404", "H -2.940 2.829 1.882", "H -3.749 0.576 2.575", "H -4.031 1.329 0.217", "H -0.264 1.316 -0.068", "H -0.202 -0.611 3.918", "H 1.832 -0.051 2.595", "H 0.438 1.773 3.563", "H -2.362 -2.157 1.123", "H -0.276 -2.874 0.534", "H -1.968 -2.042 -1.133", "H 0.452 0.327 -3.817", "H 0.971 -3.128 -1.228", "H 1.994 2.518 -1.333", "H 2.489 0.922 -1.130", "H 0.256 -0.145 -2.317", "H 1.433 1.381 -2.359", "H 1.751 -0.702 -0.636", "H 2.598 -0.037 0.550"], "intermediate 1": ["Ge -3.081 1.384 1.347", "Si -0.909 0.493 0.900", "Ge 0.392 0.682 2.900", "Si -1.079 -1.801 0.375", "O 0.267 -1.348 -1.128", "O 0.609 -2.525 -1.915", "O 2.481 1.434 -1.895", "O 0.363 0.587 -2.885", "O 2.629 -0.494 -0.323", "H -3.019 2.878 1.741", "H -3.762 0.627 2.508", "H -4.009 1.271 0.115", "H -0.260 1.377 -0.109", "H -0.143 -0.262 3.999", "H 1.869 0.294 2.644", "H 0.390 2.115 3.479", "H -2.084 -2.058 1.519", "H -0.035 -2.753 0.850", "H -1.952 -2.286 -0.736", "H 0.215 -0.162 -2.218", "H -0.233 -2.737 -2.357", "H 1.576 1.149 -2.385", "H 2.637 0.656 -1.186", "H -0.374 1.206 -2.757", "H 3.206 1.406 -2.544", "H 1.727 -0.886 -0.553", "H 2.581 -0.245 0.614"], "saddle 3": ["Ge 1.298 0.671 3.020", "Si -0.760 0.669 1.795", "Ge -0.555 2.282 0.040", "Si -1.408 -1.676 1.477", "O -0.969 -0.999 -0.155", "O -1.199 -1.942 -1.450", "O -0.905 -0.106 -3.102", "O 1.781 -0.912 -0.622", "O 1.571 0.294 -3.000", "H 2.493 0.411 2.073", "H 1.326 -0.433 4.102", "H 1.570 2.019 3.729", "H -1.810 1.180 2.731", "H -1.698 2.142 -0.996", "H -0.590 3.744 0.552", "H 0.772 2.106 -0.728", "H -1.593 -1.719 3.008", "H -0.460 -2.833 1.391", "H -2.803 -2.063 1.105", "H -1.363 0.666 -2.721", "H -0.399 -2.499 -1.438", "H 0.126 0.115 -3.096", "H -1.042 -0.918 -2.422", "H 0.829 -0.890 -0.361", "H 2.248 -0.446 0.089", "H 1.777 1.239 -2.919", "H 1.763 -0.099 -2.102"]}, "run_times": ["search by a learned potential (OrbMol-v2) plus a model of solvation (27 atoms): 978 s on 32 vCPUs (AMD EPYC).", "convergence of saddles, with the descents to their ends, by B3LYP-D4 in C-PCM water, in PySCF, 5 runs (27 atoms): 600 to 1,721 s each on 8 vCPUs (AMD EPYC).", "relaxation of the lowest candidates by B3LYP-D4 in C-PCM water, in PySCF, 4 runs (15 to 27 atoms): 149 to 591 s each on 8 vCPUs (AMD EPYC, Intel Xeon).", "vibrations by B3LYP-D4 in C-PCM water, in PySCF, 6 runs (27 atoms): 500 to 989 s each on 32 vCPUs (AMD EPYC, Intel Xeon).", "def2-TZVPD single points in PySCF, in four functionals in SMD water, and in ωB97M-V also in C-PCM and a vacuum, 14 runs (3 to 27 atoms): 18 to 1,759 s each on 4 vCPUs (AMD EPYC, Intel Xeon).", "search by a learned potential (OrbMol-v2) plus a model of solvation, 3 runs (13 to 15 atoms): 23 to 153 s each on 16 vCPUs (AMD EPYC, Intel Xeon).", "relaxation of the lowest candidates by B3LYP-D4 in C-PCM water, in PySCF, 4 runs (3 to 14 atoms): 17 to 130 s each on 4 vCPUs (AMD EPYC).", "vibrations by B3LYP-D4 in C-PCM water, in PySCF, 2 runs (14 to 15 atoms): 189 to 206 s each on 16 vCPUs (AMD EPYC).", "vibrations by B3LYP-D4 in C-PCM water, in PySCF, 3 runs (3 to 13 atoms): 7 to 184 s each on 4 vCPUs (AMD EPYC, Intel Xeon).", "search by a learned potential (OrbMol-v2) plus a model of solvation, 2 runs (3 to 4 atoms): 10 to 60 s each on 4 vCPUs (AMD EPYC)."]}